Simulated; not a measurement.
{"formula": "Sr2MoO4", "space_group": "Pbca", "property": "Bader charges", "method": {"name": "r²SCAN+U (U = 2.7 eV on Mo), with Bader's analysis of the density", "program": "our DFT code", "known_error": "In our tests on over 100 crystals, our DFT code's and VASP's mean charges of an element differed by 0.01 e in the median, and by about 0.3 e at most, in perchlorates, where our DFT code's match a calculation with all the electrons."}, "notes": ["Sites are numbered by element in the order of the structure's list, and are given only where an element's atoms differ by 0.05 e or more.", "A Bader charge is not an oxidation state: in a salt it's usually smaller, and in an alloy it also counts how the atoms share the space.", "Our own script averages the atoms' charges, and gives any maximum of the density on a bond between two like atoms of a non-metal or metalloid to those atoms.", "The remaining notes are on the crystal's structure and ground state.", "The crystal's structure is within 0.1 Å of space group Cmce.", "The gap in r²SCAN+U may be too narrow, but a U on Mo or W can also open a gap in a crystal that is really a metal.", "r²SCAN+U can choose the wrong magnetic order, or give one to a crystal that really has none."], "caution": "The crystal's structure or ground state is in some doubt; see the notes after the results.", "values": {"mean_charges_e": {"Sr": 1.6, "Mo": 2.31, "O": -1.38}, "charges_of_unlike_sites_e": {"O1": -1.4, "O2": -1.35}, "mean_basin_volumes_Å3": {"Sr": 16.9, "Mo": 10.1, "O": 14.4}}, "structure": {"cell": {"a": 5.646, "b": 12.471, "c": 5.756}, "sites": [["Sr", "8c", -0.0004, 0.1442, 0.4887], ["Mo", "4a", 0, 0, 0], ["O", "8c", -0.0011, 0.6621, 0.4638], ["O", "8c", 0.2452, 0.5112, 0.7448]], "relaxed_in": "r²SCAN+U (U = 2.7 eV on Mo)", "starting_structure": "a calculated one from the Alexandria database"}, "ground_state": {"method": "r²SCAN+U", "program": "our DFT code", "energy_above_hull_meV_per_atom": 0, "magnetic_order": "antiferromagnetic"}, "notes_on_the_results": {"notes": ["The remaining notes are on the crystal's structure and ground state.", "Against the structure on which the magnetic orders were first compared, the lowest one's relaxation strains the crystal by up to 1.9% and shifts atoms by up to 0.06 Å."]}, "run_times": {"this_property": ["Our DFT code, r²SCAN+U single point with Bader charges (28 atoms, 100 k-points, spin-polarised): 92 s on 16 vCPUs (AMD EPYC)."]}}